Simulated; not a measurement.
{"formula": "NbRh3", "space_group": "Pm-3m", "property": "surface energy and work function", "of": {"face": "(1 1 0)", "termination": "half a plane of Rh, with NbRh at 1.37 Å beneath it as cut"}, "method": {"name": "r²SCAN on a slab", "program": "dft", "known_error": "In our r²SCAN tests, work functions were 0.2 eV too low on average and up to 0.7 (37 faces of 16 crystals), and five elements' mean surface energies within 21% of measurement; compounds' are untested."}, "notes": ["The surface stress is rough: in our test on one face of a metal, it went from 0.8 to 1.9 N/m with the mesh and the thickness.", "The cut leaves half of one plane on each side, and a face that ends in a whole plane can have very different values.", "The cut breaks 28.4 Nb–Rh (2.73 Å) and 28.4 Rh–Rh (2.73 Å) bonds per nm², for the two new faces together.", "The slab is bare and stoichiometric. A learned potential (PET-OMat) chose its cut and starting positions, from which r²SCAN relaxed it. A reconstruction may have been missed, and no other thickness was tried.", "The remaining notes are on the crystal's structure and ground state.", "A real form can lie above another if it is made at high pressure or temperature. DFT can also misrank two forms, as r²SCAN puts rutile above anatase, and hcp Co above bcc."], "caution": "The crystal's structure or ground state is in some doubt; see the notes after the results.", "values": {"surface_energy_J_per_m2": 2.8, "work_function_eV": 4.25, "tensile_surface_stress_averaged_over_directions_N_per_m": 1.5, "outer_atoms_move_out_from_slab_middle_A": {"Rh": -0.14}}, "structure": {"cell": {"a": 3.866}, "sites": [["Nb", "1a", 0, 0, 0], ["Rh", "3c", 0, 0.5, 0.5]], "relaxed_in": "r²SCAN", "starting_structure": "a measured one from the Crystallography Open Database", "slab": {"atoms": 48, "thickness_A": 16.4, "surface_cell": {"a": 5.47, "b": 7.73, "gamma": 90.0}}}, "ground_state": {"method": "r²SCAN", "program": "dft", "energy_above_hull_meV_per_atom": 7, "magnetic_order": "none"}, "notes_on_the_results": {"notes": ["Another cut of this face gives 2.75 J/m², as the mean of its two sides.", "The remaining notes are on the crystal's structure and ground state.", "The crystal lies 7 meV per atom above another structure of this formula, one from the Materials Project in space group P6_3/mmc."]}, "run_times": {"this_property": ["The learned potential PET-OMat, screening and relaxations of candidate slabs, 3 runs (at most 112 atoms): from 25 s (1 face) to 48 s (8 faces) on 16 vCPUs (Intel Xeon), summing to 99 s.", "r²SCAN relaxation in a fixed cell, 4 runs (cell with vacuum, 4 steps): from 33 s (28 atoms, 49 k-points) to 3.4 min (48 atoms, 35 k-points) on 16 vCPUs (AMD EPYC), summing to 6.5 min.", "r²SCAN single point, 3 runs (cell with vacuum): from 15 s (28 atoms, 100 k-points) to 1.9 min (48 atoms, 70 k-points) on 16 vCPUs (AMD EPYC), summing to 3.0 min.", "r²SCAN single point, 5 runs: from 23 s (4 atoms, 3,000 k-points) to 2.2 min (16 atoms, 196 k-points, cell with vacuum) on 4 vCPUs, summing to 5.8 min.", "Together these used 3.4 vCPU-hours.", "These runs were for 4 cuts of its faces together."]}}